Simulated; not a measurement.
{"material": "amorphous SiO₂/largely crystalline HfO₂ with an oxide layer of Th, at 10.9×10¹⁴ cations/cm²", "family": "thinner and thicker dipole layers between amorphous silica and largely crystalline hafnia", "design": {"dopant": "Th", "codopant": null, "share": 50, "cations": 12}, "added_cations_1e14_per_cm2": {"Th": 10.88}, "method": "Learned potentials made this structure. NEP89 quenched the two films, and PET-MAD relaxed them, and then, with every mass set to 25 u, melted the middle of the stack at 5000 K, held it at 3200 K for 4.5 ps, cooled it to 1400 K in 9 ps and then to 100 K, and relaxed it. r²SCAN at 500 eV (PAW, Γ point, dipole correction) then relaxed it for up to 12 steps, towards 0.12 eV/Å. Atoms tagged 0 stayed where the potentials put them, and those tagged 2 moved as one body. The undoped stacks' and crystalline oxides' values were calculated beforehand in the DFT code, with the same PAW files. A threshold shift is the vacuum step of a blank, which is the same stack with a layer of HfO₂, less this stack's. The blank's layer has as many cations as this one. What HSE06 adds to the blank is taken from a blank with eight. No cell was tested for whether bonds still join the silica to the hafnia.", "check_against_measurements": "At this dose the method failed its check. With La, Al and Y, mean shifts from the blank were 0.37 V off, where predicting no shift gives 0.29, though the three came out in the measured order. From the stack with no layer, which wasn't the check's zero, they were 0.20 V off. The measured values were interpolated or scaled from other doses, and the other elements and quantities are unchecked at this one. No measured shift was compared for Th.", "limits": "There is no silicon channel, gate metal or fixed charge, and the layer was put at the interface by hand. The potentials have no explicit long-range electrostatics. PET-MAD's energies favour large dipoles more than r²SCAN's do, so it probably exaggerates differences between layers. The slab's free faces can set its gap. The melt's height is fixed by an assumed volume for each oxide, which the added thickness mostly repeats.", "note": "This is one small glass. Its step scatters from glass to glass by 0.6 to 1.2 V, depending on the layer, so only the mean of many is a prediction. A state's shares are as the DFT code divides it among the atoms, and another division would give other shares.", "zero_of_the_shifts": "The blank only adds HfO₂ to HfO₂, which should shift nothing, yet its vacuum step lies 0.41 ± 0.05 V from that of the stack with no layer, for an unknown cause. So the zero of these shifts is unsure by about that much, and those from the blank were mostly more negative than the measured ones.", "threshold_shift_of_all_cells_V": {"mean": -0.515, "standard_error": 0.069, "cells": 127, "mean_from_the_stack_with_no_layer": -0.105}, "r2SCAN": {"vacuum_step_hafnia_less_silica_eV": -0.783, "slab_gap_eV": 4.169, "highest_filled_state_shares": {"O": 0.93, "Si": 0.0, "Hf": 0.02, "Th": 0.05}, "lowest_empty_state_shares": {"O": 0.4, "Si": 0.0, "Hf": 0.6, "Th": 0.0}, "threshold_shift_V": -1.209, "largest_force_left_eV_per_angstrom": 0.106, "dopants": {"Th": {"effective_coordination_number": 6.32, "oxygen_bond_angstrom": 2.371, "share_of_its_oxygens_on_Si": 0.32, "share_of_its_oxygens_on_Hf": 0.6}}, "Si_O_Si_bridges": 40, "oxygens_on_one_Si": 15, "O_O_bonds": 0}, "structure_from_the_learned_potentials": {"cell_angstrom": [10.5, 10.5, 32.0], "elements": "O O Si O Si Si Si O O O O Si O O O O O O O Si O Si O Si O Si Si O O Si O Si O O O O O Si O O Si O Si Si O O Si O O O O Si Si O O O Si O Si O O O O O O O O Si O Si Si O Hf O O Hf O Hf O O Hf O Hf O O O O O Hf Hf O O Hf O O O O Hf O O Hf O O O O O O O Hf Hf O O O O Hf O Hf O Hf Hf O O Hf Hf Hf O O Hf O O Hf O Hf O O O O Hf O Hf O O O O O O O Th O O O Th O Th O Th O O O O O O Th O O Th O Th O O Th Th Th O Th O Th O O O", "tags": "011100011011011010010101011011011011110001000101111110110001100010011101221111111222212112211211212112111122122121222221122211212222211122112121111111111111111111111111111111111111", "positions_angstrom": [[1.367, 3.552, 9.164], [3.874, 6.121, 12.556], [6.74, 5.061, 9.689], [3.35, 2.824, 10.896], [2.68, 0.043, 7.369], [1.785, 3.06, 7.667], [7.221, 2.867, 6.052], [2.157, 9.758, 13.798], [9.045, 9.721, 11.064], [1.906, 1.447, 7.6], [8.222, 8.902, 16.876], [4.249, 6.335, 11.042], [5.672, 4.278, 8.756], [6.314, 2.16, 15.242], [3.211, 5.378, 10.132], [3.459, 10.0, 8.715], [0.289, 6.326, 18.807], [0.466, 3.497, 6.742], [2.461, 7.602, 8.694], [10.04, 3.486, 15.44], [6.526, 1.433, 5.651], [10.402, 7.101, 13.24], [8.234, 2.994, 7.405], [7.592, 10.26, 10.689], [9.153, 5.465, 6.675], [4.627, 4.908, 16.0], [6.991, 3.466, 14.683], [6.089, 9.77, 6.885], [7.599, 1.378, 11.016], [6.257, 9.42, 13.381], [8.081, 5.749, 8.993], [0.094, 9.368, 11.009], [1.029, 0.078, 11.516], [5.876, 3.805, 6.265], [2.087, 1.728, 13.169], [10.278, 0.452, 13.774], [4.1, 3.426, 16.48], [2.399, 4.023, 10.317], [10.291, 7.312, 7.988], [7.688, 7.738, 7.463], [4.943, 3.433, 7.576], [4.885, 0.081, 16.657], [8.811, 6.591, 7.796], [9.366, 3.856, 6.522], [3.839, 0.305, 6.221], [3.867, 7.946, 10.784], [5.399, 0.698, 6.617], [0.21, 3.684, 13.996], [7.331, 3.955, 10.671], [5.832, 7.874, 13.805], [8.439, 3.894, 15.412], [10.5, 4.157, 12.489], [7.935, 2.846, 11.631], [5.242, 8.067, 8.675], [6.043, 4.807, 15.041], [10.3, 2.047, 16.066], [3.756, 8.474, 9.246], [8.5, 3.417, 5.133], [6.584, 8.789, 8.052], [9.969, 3.136, 18.804], [10.073, 5.686, 12.422], [1.533, 9.385, 7.072], [3.312, 3.668, 7.366], [7.314, 9.8, 9.101], [7.433, 9.747, 14.463], [0.505, 9.265, 9.465], [5.182, 1.82, 7.808], [1.22, 0.332, 13.101], [1.584, 4.013, 11.86], [2.908, 2.913, 12.475], [1.046, 8.33, 8.251], [7.38, 3.194, 13.118], [8.436, 9.608, 25.333], [4.938, 0.544, 26.86], [1.478, 7.017, 22.55], [1.139, 0.184, 21.077], [9.898, 1.378, 21.421], [4.912, 7.272, 18.915], [8.257, 5.768, 19.463], [5.017, 9.482, 23.128], [10.413, 2.879, 22.676], [10.183, 5.476, 25.051], [1.431, 4.357, 25.337], [3.186, 0.22, 25.048], [3.184, 5.468, 25.042], [9.538, 6.76, 21.522], [10.186, 0.225, 25.04], [7.334, 3.49, 18.174], [8.393, 5.127, 21.353], [6.685, 6.944, 26.433], [1.433, 0.542, 26.861], [4.734, 7.001, 23.185], [8.905, 4.642, 17.964], [1.431, 2.984, 26.811], [1.138, 0.624, 19.139], [0.332, 8.088, 11.988], [4.93, 2.986, 26.815], [6.524, 10.032, 17.715], [3.183, 2.942, 24.855], [4.733, 1.765, 22.32], [6.592, 2.617, 22.708], [8.432, 5.796, 26.867], [1.726, 1.751, 22.292], [1.477, 4.123, 23.244], [6.958, 6.107, 22.336], [6.096, 1.269, 19.108], [10.184, 8.199, 24.854], [6.684, 8.197, 24.85], [4.949, 5.617, 21.78], [10.185, 6.946, 26.439], [4.935, 5.794, 26.856], [1.355, 9.513, 23.16], [10.186, 2.949, 24.853], [8.466, 3.736, 23.103], [3.185, 6.941, 26.43], [3.185, 8.193, 24.846], [10.186, 1.692, 26.435], [6.686, 0.225, 25.043], [6.686, 1.69, 26.438], [3.199, 3.0, 22.755], [2.977, 9.72, 21.117], [8.436, 0.542, 26.861], [1.434, 9.607, 25.332], [3.185, 1.691, 26.439], [10.253, 8.212, 22.671], [5.028, 4.121, 23.231], [8.434, 8.238, 26.806], [3.124, 8.228, 22.625], [4.934, 8.236, 26.804], [8.437, 2.984, 26.808], [4.934, 4.353, 25.336], [6.686, 5.472, 25.045], [8.435, 4.359, 25.338], [2.37, 4.673, 18.59], [8.384, 8.99, 23.143], [5.462, 5.565, 19.859], [1.437, 8.236, 26.805], [4.936, 9.607, 25.332], [7.176, 1.016, 21.742], [6.563, 8.062, 22.761], [1.437, 5.795, 26.862], [3.412, 4.253, 21.206], [6.68, 2.946, 24.857], [5.945, 8.171, 20.853], [0.21, 4.506, 16.521], [4.771, 9.414, 18.936], [8.101, 0.858, 17.306], [9.241, 8.005, 18.888], [10.452, 9.083, 20.814], [9.561, 3.128, 11.688], [3.483, 5.865, 15.412], [7.35, 7.25, 15.522], [4.023, 3.273, 13.497], [8.307, 1.604, 19.589], [3.48, 1.969, 19.005], [5.108, 3.507, 18.797], [9.103, 7.52, 14.091], [3.504, 6.936, 20.984], [0.422, 8.701, 17.36], [6.055, 7.972, 17.386], [8.778, 6.388, 16.945], [5.164, 5.548, 17.402], [1.564, 5.687, 20.579], [7.781, 9.748, 19.411], [5.786, 6.067, 10.561], [4.186, 1.398, 15.01], [10.262, 4.204, 21.211], [1.603, 2.675, 17.911], [2.351, 1.067, 16.402], [6.871, 3.589, 20.975], [5.223, 10.491, 20.885], [9.371, 10.426, 15.7], [3.374, 7.875, 13.924], [4.86, 10.195, 13.622], [2.808, 9.85, 17.785], [6.606, 9.568, 11.778], [1.55, 6.63, 16.821], [2.881, 8.417, 16.037], [1.156, 6.934, 14.253], [2.978, 7.437, 18.44]]}, "structure_after_r2SCAN": {"cell_angstrom": [10.5, 10.5, 32.0], "elements": "O O Si O Si Si Si O O O O Si O O O O O O O Si O Si O Si O Si Si O O Si O Si O O O O O Si O O Si O Si Si O O Si O O O O Si Si O O O Si O Si O O O O O O O O Si O Si Si O Hf O O Hf O Hf O O Hf O Hf O O O O O Hf Hf O O Hf O O O O Hf O O Hf O O O O O O O Hf Hf O O O O Hf O Hf O Hf Hf O O Hf Hf Hf O O Hf O O Hf O Hf O O O O Hf O Hf O O O O O O O Th O O O Th O Th O Th O O O O O O Th O O Th O Th O O Th Th Th O Th O Th O O O", "tags": "011100011011011010010101011011011011110001000101111110110001100010011101221111111222212112211211212112111122122121222221122211212222211122112121111111111111111111111111111111111111", "positions_angstrom": [[1.367, 3.552, 9.164], [3.904, 6.011, 12.493], [6.755, 5.042, 9.694], [3.4, 2.799, 10.839], [2.68, 0.043, 7.369], [1.785, 3.06, 7.667], [7.221, 2.867, 6.052], [2.344, 9.736, 13.748], [9.105, 9.704, 11.064], [1.906, 1.447, 7.6], [8.327, 8.617, 16.815], [4.267, 6.296, 10.994], [5.672, 4.278, 8.756], [6.377, 1.92, 15.091], [3.241, 5.356, 10.053], [3.459, 10.0, 8.715], [0.525, 6.201, 18.799], [0.466, 3.497, 6.742], [2.461, 7.602, 8.694], [10.14, 3.248, 15.361], [6.526, 1.433, 5.651], [10.545, 7.012, 13.199], [8.234, 2.994, 7.405], [7.65, 10.227, 10.685], [9.153, 5.465, 6.675], [4.713, 4.667, 15.952], [7.081, 3.245, 14.64], [6.089, 9.77, 6.885], [7.65, 1.348, 10.957], [6.41, 9.261, 13.375], [8.081, 5.749, 8.993], [0.147, 9.334, 11.02], [1.156, 0.0, 11.476], [5.876, 3.805, 6.265], [2.11, 1.7, 13.109], [10.374, 0.25, 13.71], [4.181, 3.173, 16.388], [2.436, 4.004, 10.301], [10.291, 7.312, 7.988], [7.688, 7.738, 7.463], [4.943, 3.433, 7.576], [4.998, -0.149, 16.584], [8.811, 6.591, 7.796], [9.366, 3.856, 6.522], [3.839, 0.305, 6.221], [3.873, 7.917, 10.773], [5.399, 0.698, 6.617], [0.218, 3.529, 13.897], [7.34, 3.928, 10.663], [6.001, 7.687, 13.711], [8.523, 3.627, 15.426], [10.552, 4.084, 12.416], [8.016, 2.807, 11.566], [5.242, 8.067, 8.675], [6.159, 4.591, 15.031], [10.422, 1.803, 15.947], [3.756, 8.474, 9.246], [8.5, 3.417, 5.133], [6.584, 8.789, 8.052], [9.956, 2.837, 18.668], [10.122, 5.616, 12.391], [1.533, 9.385, 7.072], [3.312, 3.668, 7.366], [7.314, 9.8, 9.101], [7.58, 9.556, 14.455], [0.505, 9.265, 9.465], [5.182, 1.82, 7.808], [1.33, 0.25, 13.065], [1.659, 3.993, 11.843], [3.002, 2.844, 12.437], [1.046, 8.33, 8.251], [7.548, 3.127, 13.084], [8.555, 9.182, 25.257], [5.057, 0.118, 26.784], [1.598, 6.651, 22.485], [1.24, -0.19, 21.006], [10.011, 0.991, 21.367], [5.055, 6.927, 18.82], [8.427, 5.409, 19.375], [5.133, 9.076, 23.05], [10.53, 2.493, 22.604], [10.302, 5.05, 24.976], [1.55, 3.931, 25.261], [3.305, -0.206, 24.973], [3.303, 5.041, 24.966], [9.641, 6.35, 21.524], [10.305, -0.201, 24.965], [7.29, 3.196, 18.015], [8.51, 4.734, 21.253], [6.805, 6.517, 26.358], [1.553, 0.116, 26.786], [4.846, 6.605, 23.113], [8.864, 4.291, 17.794], [1.55, 2.558, 26.736], [1.163, 0.302, 19.07], [0.398, 8.016, 11.941], [5.05, 2.56, 26.739], [6.64, 9.754, 17.614], [3.302, 2.516, 24.779], [4.854, 1.412, 22.165], [6.724, 2.245, 22.621], [8.552, 5.37, 26.792], [1.846, 1.369, 22.207], [1.599, 3.734, 23.163], [7.054, 5.688, 22.248], [6.203, 0.951, 19.069], [10.303, 7.773, 24.779], [6.804, 7.771, 24.775], [5.041, 5.233, 21.699], [10.304, 6.52, 26.364], [5.054, 5.368, 26.781], [1.476, 9.134, 23.083], [10.305, 2.523, 24.778], [8.59, 3.364, 23.038], [3.305, 6.515, 26.354], [3.304, 7.767, 24.77], [10.305, 1.266, 26.359], [6.806, -0.202, 24.968], [6.805, 1.264, 26.363], [3.321, 2.607, 22.675], [3.096, 9.36, 21.007], [8.555, 0.116, 26.785], [1.554, 9.181, 25.257], [3.304, 1.264, 26.364], [10.363, 7.832, 22.598], [5.138, 3.73, 23.158], [8.553, 7.812, 26.731], [3.247, 7.857, 22.536], [5.053, 7.809, 26.728], [8.556, 2.558, 26.733], [5.053, 3.927, 25.26], [6.805, 5.046, 24.969], [8.554, 3.933, 25.263], [2.43, 4.314, 18.546], [8.497, 8.585, 23.093], [5.599, 5.211, 19.799], [1.556, 7.81, 26.73], [5.055, 9.181, 25.257], [7.309, 0.627, 21.732], [6.692, 7.623, 22.701], [1.556, 5.369, 26.787], [3.525, 3.86, 21.116], [6.799, 2.519, 24.782], [6.098, 7.801, 20.792], [0.319, 4.254, 16.442], [4.941, 9.079, 18.847], [8.287, 0.56, 17.286], [9.332, 7.689, 18.817], [10.546, 8.708, 20.749], [9.64, 3.104, 11.527], [3.596, 5.646, 15.35], [7.477, 7.017, 15.434], [4.15, 3.112, 13.448], [8.441, 1.245, 19.518], [3.526, 1.581, 18.834], [5.153, 3.144, 18.74], [9.326, 7.464, 14.141], [3.608, 6.569, 20.906], [0.493, 8.466, 17.238], [6.189, 7.661, 17.282], [8.87, 6.104, 16.884], [5.201, 5.262, 17.382], [1.658, 5.319, 20.544], [7.867, 9.43, 19.346], [5.815, 6.072, 10.533], [4.225, 1.173, 14.962], [10.373, 3.791, 21.121], [1.614, 2.36, 17.853], [2.387, 0.75, 16.358], [7.049, 3.18, 20.871], [5.398, 10.09, 20.84], [9.644, 10.081, 15.706], [3.52, 7.77, 13.899], [4.986, 9.982, 13.626], [2.952, 9.587, 17.772], [6.69, 9.503, 11.765], [1.675, 6.382, 16.768], [2.962, 8.206, 15.97], [1.345, 6.787, 14.126], [3.143, 7.162, 18.323]]}, "run_times": ["melt and quench of 2 cells with the learned potential PET-MAD, 64 runs (180 atoms): 2,198 to 5,347 s each on 4 vCPUs (AMD EPYC, Intel Xeon).", "r²SCAN relaxation, 127 runs (180 atoms): 214 to 1,680 s each on 16 vCPUs (AMD EPYC, Intel Xeon).", "HSE06 single point, 4 runs (180 atoms): 546 to 1,137 s each on 16 vCPUs (AMD EPYC, Intel Xeon)."]}